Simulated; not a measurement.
{"formula": "Sc8NSe4S3", "space_group": "R-3m", "property": "optical response and colour of a metal", "method": {"name": "r²SCAN", "program": "dft", "known_error": "In our tests on 21 metals, its reflectance near 633 nm missed the measured one by 4 percentage points in the median, but by 19 to 28 in copper, TiN and AuAl₂, and in an earlier test by 38 in VN."}, "notes": ["The spectrum is that of independent particles, without local fields or spin–orbit coupling. The free electrons' damping isn't calculated, but taken as 0.1 eV. The transitions between bands are smeared by 0.1 eV, and their lifetimes, which would smooth peaks and dips, are left out.", "A reflectance is a flat surface's at normal incidence, and the colour is that of its mirror reflection in daylight. They and ε are means over polarisations. The film is free-standing and has that mean ε, and the sunlight is AM1.5G. The sphere is far smaller than the wavelength, and a value for a range is a mean over photon energy.", "The lowest plasmon is taken as the first energy at which ε₁ rises through zero with an ε₂ under 2, or under 5 if that zero is sharp. The strongest peak of energy loss can lie far higher. Over 8 eV ε₁ often grazes zero, so the plasmon can be many eV wide, and another zero could have counted. Its energy hasn't been tested against measurement."], "values": {"unscreened_plasma_energy_of_free_electrons_eV": 2.74, "least_unscreened_plasma_energy_over_polarisations_eV": 1.97, "polarisation_of_plasmon_and_onset": "across c", "lowest_plasmon_eV": 18.77, "interband_onset_eV": null, "reflectance_percent": {"450 nm": 22, "550 nm": 32, "633 nm": 49, "650 nm": 51}, "permittivity_at_633_nm": {"ε1": -2.5, "ε2": 7.7}, "interband_ε2": {"0.5 eV": 55, "0.75 eV": 26, "1 eV": 22, "1.25 eV": 16, "1.5 eV": 13, "2 eV": 7.0, "3 eV": 3.9, "5 eV": 7.8}, "plasmonic_quality_−ε1/ε2_at_633_nm": 0.33, "colour_CIELAB": {"L*": 65, "a*": 10, "b*": 19, "C*": 22}, "sunlight_absorbed_by_an_opaque_piece_percent": 51, "daylight_through_a_10_nm_film_percent": 57, "width_of_hyperbolic_range_eV": 0.0, "absorption_of_a_small_sphere_in_water_um2_per_um3": {"400 to 700 nm": 28, "700 to 1350 nm": 9.0}, "mean_interband_ε2_from_800_to_2500_nm": 23}, "structure": {"cell": {"a": 7.38, "c": 18.51}, "sites": [["Sc", "6c", 0, 0, 0.2593], ["Sc", "18h", 0.1511, 0.8489, 0.069], ["N", "3a", 0, 0, 0], ["Se", "3b", 0, 0, 0.5], ["Se", "9d", 0.5, 0, 0.5], ["S", "9e", 0.5, 0, 0]], "relaxed_in": "r²SCAN", "starting_structure": "a calculated one from the Alexandria database"}, "ground_state": {"method": "r²SCAN", "program": "dft", "energy_above_hull_meV_per_atom": 77, "magnetic_order": "none"}, "notes_on_the_results": {"notes": ["The free electrons' plasma energy is 2.74 eV (3.1 across c and 2.0 along c). The plasmon is given for light polarised across c, where the crystal conducts best. That polarisation's ε₁ first rises through zero at 2.29 eV, but with an ε₂ of 4.0 that is too damped to count as a plasmon. With such a loss a zero counts only if its width is under a fifth of its energy, and this one's width is 1.53 eV. The lowest zero that is sharp, or has little loss, is the plasmon at 18.77 eV.", "Up to 8 eV, the mean ε₂ of the transitions between bands has a local peak of 8.3 at 4.8 eV. For light polarised across c, the ε₂ of the transitions between bands is already over 1 at 0.3 eV, the lowest energy that is looked at, so no onset is given. A clear window, in which it stays under 1 just above the plasmon, is looked for only where the plasmon lies under 5 eV.", "Between 0.5 and 5 eV, a small sphere of it in water absorbs with its most prominent peak at 2.05 eV, where its cross-section for each volume is 37 μm² per μm³ and ε is −2.1 + 4.3i for the polarisation that absorbs most. The sphere's plasmon needs ε₁ near −3.5 and a small ε₂.", "From 0.44 eV to 1.86 eV, ε₁ is negative for one polarisation and positive for another, and that is the widest of several such stretches. But to count as hyperbolic it has to be larger in size than ε₂ in both, and no such range is 0.05 eV wide. Within that stretch it comes nearest at 1.10 eV, where ε is −18 + 21i across c and 17 + 20i along c."]}, "run_times": {"this_property": ["r²SCAN single point with independent-particle optics (16 atoms, 6×6×6 k-mesh, 213 bands, k·p interpolation between the k-points): 3.7 min on 4 vCPUs (Intel Xeon)."]}}